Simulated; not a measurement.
{"formula": "CuNiF6", "space_group": "R-3", "property": "surface energy and band edges", "of": {"face": "(0 1 -1 2)", "termination": "half a plane of F, with 2 F at 1.32 Å and CuNi at 1.77 Å beneath it as cut"}, "method": {"name": "r²SCAN+U (U = 2.4 eV on Ni) on a slab", "program": "dft", "known_error": "Magnets with a gap are untested, and on ten faces of other crystals ionisation energies were on average 0.8 eV too low in r²SCAN and 0.4 eV off in HSE06, and up to 1.7 and 1.1 too low. No slab in those tests had a U."}, "notes": ["Those differ slightly, which adds to the error of any difference between the runs, and can by itself fail a check.", "The slab was started in the crystal's magnetic order, and no other was tried at the face.", "The band edges are the crystal's own, and leave out the face's states in the gap.", "The moments are sizes, for each element's outermost atoms, however deep those lie. Each is within a sphere whose radius is about 0.4 of its atom's shortest bond, so a change in that bond at the face changes the value by that alone.", "The cut leaves half of one plane on each side, and a face that ends in a whole plane can have very different values.", "The cut breaks 7.9 Ni–F (1.89 Å) bonds per nm², for the two new faces together.", "The slab is bare and stoichiometric. A learned potential (PET-OMat) chose its cut and starting positions, from which r²SCAN+U relaxed it, with its middle held. A reconstruction may have been missed.", "The remaining notes are on the crystal's structure and ground state.", "r²SCAN+U can choose the wrong magnetic order, or give one to a crystal that really has none."], "caution": "Some of these results are doubtful; see the notes after them.", "values": {"surface_energy_J_per_m2": 0.73, "ionisation_energy_eV": 10.48, "electron_affinity_eV": 8.87, "gap_at_face_eV": 0.52, "filled_surface_states_above_valence_top_eV": 0.68, "empty_surface_states_below_conduction_bottom_eV": 0.41, "tensile_surface_stress_averaged_over_directions_N_per_m": 0.3, "outer_atoms_move_out_from_slab_middle_A": {"F": -0.01}, "moment_within_spheres_of_topmost_atoms_μB": {"Ni": 2.09, "Cu": 1.11}, "their_moment_within_spheres_in_the_crystal_μB": {"Ni": 2.17, "Cu": 1.18}}, "structure": {"cell": {"a": 4.894, "c": 12.991}, "sites": [["Cu", "3a", 0, 0, 0], ["Ni", "3b", 0, 0, 0.5], ["F", "18f", -0.0011, 0.3724, 0.2499]], "relaxed_in": "r²SCAN+U (U = 2.4 eV on Ni)", "starting_structure": "a calculated one from the Materials Cloud three-dimensional crystals database, as copied in the data set Massive Atomic Diversity", "slab": {"atoms": 40, "thickness_A": 17.7, "surface_cell": {"a": 4.89, "b": 5.17, "gamma": 90.0}}}, "ground_state": {"method": "r²SCAN+U", "program": "dft", "energy_above_hull_meV_per_atom": 21, "magnetic_order": "ferrimagnetic", "kind_of_order_is_decided_in_this_method": false}, "notes_on_the_results": {"notes": ["A calculation of the band edges in HSE06 failed, since the slab's spins changed in one of its runs.", "In the slab's middle, the orbitals that have a U started from the crystal's own filling. Near its faces they went on from a thinner slab's, which had started from that too. The free atoms were slightly shaken. Some or all of the outer Ni ions ended in another filling than the crystal's. The outer ions' other fillings weren't searched, and one may lie lower.", "The remaining notes are on the crystal's structure and ground state.", "The crystal has moments on Cu, which has no U, and in our tests on such compounds the gap in r²SCAN+U was typically a third of HSE06's."]}, "run_times": {"this_property": ["The learned potential PET-OMat, first guess at the structure, which DFT may not use (8 atoms): 12 s on 4 vCPUs (AMD EPYC).", "The learned potential PET-OMat, screening and relaxations of candidate slabs, 3 runs (at most 96 atoms): from 57 s (1 face) to 5.9 min (14 faces) on 16 vCPUs (AMD EPYC), summing to 8.3 min.", "r²SCAN+U single point, 17 runs (spin-polarised): from 11 s (16 atoms, 90 k-points) to 47 min (40 atoms, 132 k-points, cell with vacuum) on 16 vCPUs (AMD EPYC), summing to 1.7 h.", "r²SCAN+U single point, 5 runs (spin-polarised): from 13 s (8 atoms, 150 k-points) to 52 s (16 atoms, 90 k-points) on 4 vCPUs (AMD EPYC), summing to 2.3 min.", "r²SCAN+U relaxation in a fixed cell, 12 runs (spin-polarised): from 13 s (8 atoms, 150 k-points, 5 steps) to 5.5 min (48 atoms, 32 k-points, cell with vacuum, 6 steps) on 16 vCPUs (AMD EPYC), summing to 25 min.", "r²SCAN+U single point (40 atoms, 20 k-points, spin-polarised, cell with vacuum): 26 min on 16 vCPUs (AMD EPYC).", "r²SCAN+U single point with band energies (40 atoms, 36 k-points, bands at 38 k-points, spin-polarised, cell with vacuum): 2.7 min on 16 vCPUs (AMD EPYC).", "r²SCAN+U single point with band energies (8 atoms, 98 k-points, bands at 1 k-point, spin-polarised): 8 s on 4 vCPUs (AMD EPYC).", "HSE06 single point with band energies, 3 runs (8 atoms, 98 k-points, spin-polarised): from 2.2 min (bands at 2 k-points) to 9.1 min (bands at 1 k-point) on 16 vCPUs (AMD EPYC), summing to 19 min.", "PBEsol+U single point, 6 runs (8 atoms, 3×3×3 k-mesh, spin-polarised): 4 to 32 s each on 4 vCPUs (AMD EPYC), summing to 87 s.", "PBEsol+U search for the lowest filling of the orbitals (8 atoms, 3×3×3 k-mesh, spin-polarised, light settings): 56 s on 4 vCPUs (AMD EPYC).", "HSE06 single point (24 atoms, 16 k-points, spin-polarised, cell with vacuum): 3.9 h on 16 vCPUs (AMD EPYC).", "Together these used 112 vCPU-hours.", "These runs were for 6 cuts of its faces together."]}}